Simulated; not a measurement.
{"formula": "Ca2PdZn3Ga4", "space_group": "P-4m2", "property": "optical response and colour of a metal", "method": {"name": "r²SCAN", "program": "dft", "known_error": "In our tests on 21 metals, its reflectance near 633 nm missed the measured one by 4 percentage points in the median, but by 19 to 28 in copper, TiN and AuAl₂, and in an earlier test by 38 in VN."}, "notes": ["The spectrum is that of independent particles, without local fields or spin–orbit coupling. The free electrons' damping isn't calculated, but taken as 0.1 eV. The transitions between bands are smeared by 0.1 eV, and their lifetimes, which would smooth peaks and dips, are left out.", "A reflectance is a flat surface's at normal incidence, and the colour is that of its mirror reflection in daylight. They and ε are means over polarisations. The film is free-standing and has that mean ε, and the sunlight is AM1.5G. The sphere is far smaller than the wavelength, and a value for a range is a mean over photon energy.", "The lowest plasmon is taken as the first energy at which ε₁ rises through zero with an ε₂ under 2, or under 5 if that zero is sharp. The strongest peak of energy loss can lie far higher. Over 8 eV ε₁ often grazes zero, so the plasmon can be many eV wide, and another zero could have counted. Its energy hasn't been tested against measurement."], "structure": {"cell": {"a": 4.213, "c": 10.596}, "sites": [["Ca", "2g", 0, 0.5, 0.2471], ["Pd", "1a", 0, 0, 0], ["Zn", "1b", 0.5, 0.5, 0], ["Zn", "2g", 0, 0.5, 0.6375], ["Ga", "1c", 0.5, 0.5, 0.5], ["Ga", "1d", 0, 0, 0.5], ["Ga", "2g", 0, 0.5, 0.8701]], "relaxed_in": "r²SCAN", "starting_structure": "a calculated one from the Alexandria database"}, "values": {"unscreened_plasma_energy_of_free_electrons_eV": 6.01, "least_unscreened_plasma_energy_over_polarisations_eV": 4.89, "polarisation_of_plasmon_and_onset": "across c", "lowest_plasmon_eV": 13.07, "interband_onset_eV": null, "reflectance_percent": {"450 nm": 51, "550 nm": 66, "633 nm": 74, "650 nm": 75}, "permittivity_at_633_nm": {"ε1": -17, "ε2": 14}, "interband_ε2": {"0.5 eV": 81, "0.75 eV": 38, "1 eV": 22, "1.25 eV": 17, "1.5 eV": 22, "2 eV": 13, "3 eV": 11, "5 eV": 5.9}, "plasmonic_quality_−ε1/ε2_at_633_nm": 1.1, "colour_CIELAB": {"L*": 85, "a*": 4, "b*": 14, "C*": 14}, "sunlight_absorbed_by_an_opaque_piece_percent": 30, "daylight_through_a_10_nm_film_percent": 34, "width_of_hyperbolic_range_eV": 0.0, "absorption_of_a_small_sphere_in_water_um2_per_um3": {"400 to 700 nm": 21, "700 to 1350 nm": 4.4}, "mean_interband_ε2_from_800_to_2500_nm": 31}, "ground_state": {"method": "r²SCAN", "program": "dft", "energy_above_hull_meV_per_atom": 45, "magnetic_order": "none"}, "notes_on_the_results": {"notes": ["The free electrons' plasma energy is 6.01 eV (6.5 across c and 4.9 along c). The plasmon is given for light polarised across c, where the crystal conducts best. That polarisation's ε₁ first rises through zero at 1.46 eV, but with an ε₂ of 22 that is too damped to count as a plasmon. The lowest zero that is sharp, or has little loss, is the plasmon at 13.07 eV.", "Up to 8 eV, the mean ε₂ of the transitions between bands has local peaks of 32 at 1.6 eV and 11 at 2.9 eV. For light polarised across c, the ε₂ of the transitions between bands is already over 1 at 0.3 eV, the lowest energy that is looked at, so no onset is given. A clear window, in which it stays under 1 just above the plasmon, is looked for only where the plasmon lies under 5 eV.", "At 633 nm, depending on the polarisation, it reflects 77% across c and 70% along c, a contrast of 6 points by the unrounded values.", "The absorption of a small sphere of it in water has no strong, clear peak between 0.5 and 5 eV, but rises to 93 μm² per μm³ by 5 eV. The sphere's plasmon needs ε₁ near −3.5 and a small ε₂.", "From 2.52 eV to 3.54 eV, ε₁ is negative for one polarisation and positive for another, and that is the widest of several such stretches. But to count as hyperbolic it has to be larger in size than ε₂ in both, and no such range is 0.05 eV wide. Within that stretch it comes nearest at 2.68 eV, where ε is −5.8 + 10i across c and 1.7 + 9.1i along c."]}, "run_times": {"this_property": ["r²SCAN single point with independent-particle optics (10 atoms, 300 k-points, 75-point k-mesh for the optics, 136 bands, k·p interpolation between the k-points): 2.3 min on 4 vCPUs (Intel Xeon)."]}}